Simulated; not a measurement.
{"formula": "Ba3CuNb2O9", "space_group": "C2/m", "property": "phonon spectrum", "method": {"name": "harmonic phonons by finite displacements in r²SCAN", "program": "Our DFT code for the forces and phonopy 4.13 for the interpolation, with our own scripts for the force constants and sums", "known_error": "In our tests of r²SCAN, 11 of 136 crystals with a measured structure had an imaginary mode, and in 7 crystals whose lowest mode was at 20i to 73i cm⁻¹, VASP's lay within 9 cm⁻¹ of it."}, "notes": ["The force constants are from frozen waves at 6 distinct wavevectors, on a superlattice that is at least 11 Å across.", "The LO–TO splitting is from Born charges and ε∞ found by perturbation theory in our DFT code with PBEsol+U, on the crystal as relaxed in PBEsol+U, with a U of 7 eV on Cu, so the longitudinal modes and the highest frequency are less sure than the rest.", "The optical frequencies at Γ are without the shift of the longitudinal modes.", "The zone's boundary is listed only where a wave doubles the cell.", "The dispersion's lines are in the reciprocal axes of the conventional cell, and run from Γ up to the wave that doubles the primitive cell. A point with * is interpolated, which is least sure for the lowest branches, and can make a real mode imaginary. At ζ = 0 the longitudinal modes have their shift for that direction.", "A negative frequency is an imaginary one.", "Wavevectors q are in the reciprocal axes of the conventional cell.", "The remaining notes are on the crystal's structure and ground state.", "r²SCAN can choose the wrong magnetic order, or give one to a crystal that really has none."], "caution": "Some of these results are doubtful; see the notes after them.", "values": {"has_imaginary_modes": true, "most_imaginary_frequency_cm-1": -40, "most_imaginary_at": "q = (0, 0, 1/2)", "highest_frequency_cm-1": 797, "optical_frequencies_at_gamma_cm-1": [94, 95, 96, 105, 107, 110, 120, 129, 135, 137, 141, 159, 162, 170, 175, 176, 183, 200, 200, 253, 263, 264, 268, 269, 279, 292, 298, 366, 373, 398, 402, 423, 424, 466, 475, 488, 538, 569, 590, 598, 777, 787], "highest_longitudinal_frequency_at_gamma_cm-1": 789, "frequencies_at_zone_boundary_cm-1": {"q = (0, 0, 1/2)": [-40, 61, 71, 77, 93, 107, 109, 112, 116, 123, 124, 124, 130, 137, 141, 147, 165, 174, 187, 196, 204, 219, 234, 245, 281, 283, 291, 293, 313, 347, 353, 400, 405, 408, 419, 423, 439, 488, 508, 571, 592, 599, 699, 760, 797], "q = (1, 0, 0)": [70, 78, 84, 85, 87, 95, 96, 97, 113, 129, 135, 150, 157, 163, 171, 184, 197, 199, 208, 209, 225, 237, 256, 271, 289, 290, 314, 317, 339, 347, 356, 374, 380, 405, 429, 435, 443, 487, 498, 512, 588, 605, 732, 758, 772], "q = (1/2, 1/2, 0)": [72, 78, 83, 90, 93, 94, 98, 100, 109, 122, 138, 142, 143, 168, 178, 185, 187, 209, 211, 214, 222, 248, 254, 256, 269, 285, 322, 323, 337, 346, 357, 368, 378, 414, 429, 441, 451, 463, 502, 560, 592, 608, 728, 756, 772], "q = (1, 0, 1/2)": [76, 81, 87, 88, 91, 96, 102, 103, 114, 120, 145, 160, 160, 165, 172, 177, 195, 202, 209, 215, 239, 250, 253, 259, 261, 289, 300, 317, 329, 335, 366, 372, 380, 428, 429, 449, 460, 466, 502, 502, 590, 608, 720, 765, 766], "q = (1/2, 1/2, 1/2)": [84, 86, 88, 91, 95, 97, 100, 104, 113, 131, 136, 143, 158, 162, 176, 178, 190, 206, 215, 223, 227, 230, 242, 266, 278, 289, 296, 314, 329, 336, 358, 364, 375, 422, 426, 438, 439, 473, 521, 550, 596, 621, 698, 757, 779]}, "dispersion_cm-1": {"(ζ, 0, 0)": {"ζ = 0": [0, 0, 0, 94, 95, 96, 105, 107, 110, 120, 129, 135, 137, 156, 159, 162, 170, 175, 176, 183, 200, 253, 260, 264, 268, 269, 279, 292, 297, 366, 373, 398, 402, 405, 423, 424, 466, 475, 507, 553, 569, 590, 707, 777, 787], "ζ = 1/2*": [53, 55, 88, 88, 91, 95, 104, 105, 112, 132, 135, 142, 155, 158, 165, 166, 180, 185, 199, 202, 219, 225, 254, 264, 272, 277, 291, 309, 320, 357, 366, 392, 394, 418, 429, 433, 434, 490, 500, 522, 588, 594, 723, 763, 783], "ζ = 1": [70, 78, 84, 85, 87, 95, 96, 97, 113, 129, 135, 150, 157, 163, 171, 184, 197, 199, 208, 209, 225, 237, 256, 271, 289, 290, 314, 317, 339, 347, 356, 374, 380, 405, 429, 435, 443, 487, 498, 512, 588, 605, 732, 758, 772]}, "(0, ζ, 0)": {"ζ = 0": [0, 0, 0, 94, 95, 96, 105, 107, 110, 128, 129, 137, 141, 159, 159, 163, 170, 175, 175, 192, 200, 252, 257, 263, 264, 268, 279, 292, 298, 366, 373, 398, 401, 412, 423, 424, 466, 487, 508, 538, 569, 598, 696, 777, 787], "ζ = 1/2*": [53, 77, 85, 92, 94, 96, 96, 102, 112, 125, 128, 146, 159, 169, 169, 173, 201, 203, 215, 217, 225, 252, 253, 268, 270, 295, 305, 322, 332, 341, 356, 370, 374, 427, 428, 438, 442, 474, 500, 563, 574, 611, 727, 765, 770], "ζ = 1": [70, 78, 84, 85, 87, 95, 96, 97, 113, 129, 135, 150, 157, 163, 171, 184, 197, 199, 208, 209, 225, 237, 256, 271, 289, 290, 314, 317, 339, 347, 356, 374, 380, 405, 429, 435, 443, 487, 498, 512, 588, 605, 732, 758, 772]}, "(0, 0, ζ)": {"ζ = 0": [0, 0, 0, 95, 95, 96, 105, 107, 112, 120, 130, 135, 139, 156, 159, 162, 170, 175, 183, 193, 200, 213, 253, 263, 264, 269, 271, 279, 292, 366, 373, 398, 402, 414, 424, 427, 466, 475, 491, 569, 590, 597, 683, 777, 789], "ζ = 1/4*": [-20, 38, 71, 81, 89, 96, 109, 111, 117, 120, 128, 129, 139, 140, 144, 145, 163, 183, 198, 199, 204, 207, 243, 251, 271, 276, 278, 289, 306, 357, 363, 400, 405, 410, 418, 436, 437, 490, 499, 570, 591, 598, 691, 768, 794], "ζ = 1/2": [-40, 61, 71, 77, 93, 107, 109, 112, 116, 123, 124, 124, 130, 137, 141, 147, 165, 174, 187, 196, 204, 219, 234, 245, 281, 283, 291, 293, 313, 347, 353, 400, 405, 408, 419, 423, 439, 488, 508, 571, 592, 599, 699, 760, 797]}}, "density_of_states": {"bin_width_cm-1": 40, "percent_of_modes": [0, 4, 16, 10, 10, 8, 8, 6, 6, 5, 7, 4, 3, 2, 4, 1, 0, 1, 2, 3], "percent_imaginary": 0.1}, "mean_frequency_cm-1": null, "zero_point_energy_meV_per_atom": null, "vibrational_entropy_J_per_K_mol_atoms": null, "isochoric_heat_capacity_J_per_K_mol_atoms": null}, "structure": {"cell": {"a": 9.893, "b": 5.857, "c": 7.112, "beta": 92.64}, "sites": [["Ba", "2a", 0, 0, 0], ["Ba", "4i", 0.3359, 0, 0.3359], ["Cu", "2c", 0, 0, 0.5], ["Nb", "4i", 0.3295, 0, 0.8225], ["O", "2b", 0, 0.5, 0], ["O", "4e", 0.25, 0.25, 0], ["O", "4i", 0.1594, 0, 0.6723], ["O", "8j", 0.0937, 0.2628, 0.3227]], "relaxed_in": "r²SCAN", "starting_structure": "a calculated one from the Alexandria database"}, "ground_state": {"method": "r²SCAN", "program": "our DFT code", "energy_above_hull_meV_per_atom": 0, "magnetic_order": "antiferromagnetic"}, "notes_on_the_results": {"notes": ["There are imaginary modes at 1 of the 6 wavevectors that were calculated. The lowest calculated mode is 40i cm⁻¹ at q = (0, 0, 1/2). It has 41% of its kinetic energy on O, 31% on Ba and 29% on Nb, and moves the atoms mostly along b. O moves furthest. So the crystal would distort at 0 K, unless zero-point motion prevents it. Heat can make such a structure stable, which harmonic phonons can't show.", "The sums over the modes don't count as values, since they need every mode to be real. With every imaginary mode taken as a real one of the same size, the sums over the zone give a mean frequency of 296 cm⁻¹, a zero-point energy of 55.0 meV per atom, and at 298 K an entropy of 24.0 and a heat capacity of 20.5 J/(K·mol of atoms). The lowest gap in the spectrum runs from 621 to 683 cm⁻¹.", "The forces are those of its calculated antiferromagnetic order at 0 K.", "The remaining notes are on the crystal's structure and ground state.", "The crystal's relaxation began in space group P-3m1 with 15 atoms in the primitive cell, and didn't keep that symmetry.", "Without a U, the gap in r²SCAN of a compound with moments on an open d shell can be several times too narrow."]}, "run_times": {"this_property": ["Our DFT code, r²SCAN single point, 131 runs (spin-polarised): from 30 s (30 atoms, 144 k-points) to 4.8 min (60 atoms, 72 k-points) on 16 vCPUs, summing to 5.7 h.", "Our DFT code, PBEsol+U single point, 2 runs (30 atoms, 24 k-points, spin-polarised): 13 to 48 s each on 4 vCPUs (Intel Xeon).", "Our DFT code, PBEsol+U single point (30 atoms, 108 k-points, spin-polarised): 19 s on 16 vCPUs (AMD EPYC).", "Our DFT code, PBEsol+U search for the lowest filling of the orbitals (30 atoms, 9 k-points, spin-polarised, light settings): 52 s on 4 vCPUs (Intel Xeon).", "Our DFT code, PBEsol+U relaxation (30 atoms, 24 k-points, spin-polarised, 7 steps): 12 s on 16 vCPUs (AMD EPYC).", "Our DFT code, PBEsol+U single point with band energies, 3 runs (30 atoms, 108 k-points, spin-polarised): from 28 s (bands at 76 k-points) to 45 s (bands at 30 k-points) on 16 vCPUs, summing to 1.8 min.", "Our DFT code, PBEsol+U DFPT permittivity and Born charges with their ground state (30 atoms, 45 k-points, further k-points of its own for the field's response, spin-polarised): 2.2 min on 16 vCPUs (Intel Xeon).", "phonopy, phonon spectrum and thermal properties from given force constants (15 atoms): 5 s on 4 vCPUs (AMD EPYC).", "phonopy, phonon density of states from given force constants (15 atoms): 3 s on 4 vCPUs (AMD EPYC).", "phonopy, phonon dispersion from given force constants (15 atoms): 2 s on 4 vCPUs (AMD EPYC).", "Together these used 92 vCPU-hours."]}}